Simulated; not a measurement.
{"material": "amorphous Ga₂O₃", "defect": "Au in place of Ga", "method": "These results are calculated by density functional theory, in the hybrid HSE06 unless a key names another functional. The film is modelled by 6 periodic cells, with no surface, which were chosen from 8 for a low energy and a wide gap. First the learned potential PET-MAD-S 1.6 quenched them from the melt at about 50 K/ps, with springs to keep hot anions from pairing. r²SCAN then aged each by keeping whichever of over 100 local disturbances lowered it, and r²SCAN+rVV10 relaxed it to zero stress. Plain r²SCAN then relaxed its atoms once more. Each site is a random Ga atom of a cell. The film only relaxes about the defect, and isn't melted or annealed with it, so an impurity that was there during growth may be bonded otherwise. Our plane-wave PAW DFT code relaxed each charge at fixed volume and spin, first in r²SCAN (500 eV) from distorted starts and from the neighbouring charges' structures, and then in HSE06 (450 eV) from the best of those, at the k-point (¼, ¼, ¼), with Γ too for the band edges. Spin–orbit coupling and zero-point motion are left out. Charged cells have Kumagai and Oba's correction, and vertical levels that of Gake et al., both in our own code, with the film's dielectric constants from perturbation theory in r²SCAN, at Γ in one to three of its cells.", "known_error": "In our tests, mostly on vacancies, H and main-group guests in oxides and nitrides, a site's thermodynamic level in HSE06 moved by 0.05 eV in VASP at the same structures (root mean square), by 0.2 in a cell four times as large, and by 0.2 with 60% more starts, which moved a mean of six sites by 0.1. Most hardly moved, and a few by 1 eV or more. Those starts moved HSE06's vertical levels by 0.4 eV, and formation energies in both HSE06 and r²SCAN by 0.2, apart from two sites in Si₃N₄. Where we compared them, HSE06's gaps of such cells lay from about 1.5 eV under measured ones (SiO₂ and AlN) to about 1 over (Nb₂O₅), so whether a level near an edge is in a real film's gap isn't settled.", "check_against_measurements": "In HSE06, eleven vertical levels in amorphous oxides were 0.9 eV from measured absorption, photoemission and detrapping energies (root mean square), which misses our bar of 0.6, though an absorption also has the attraction that these leave out. The error in a change was 1.2 eV, against 2.1 for predicting none. HSE06's thermodynamic levels in two silicate glasses failed against redox potentials in melts: under 80% of pairs were in order, and changes were worse than predicting none. A melt compensates each charge and these cells don't, and the errors follow the defect's charge, by about 1 eV for each unit.", "definitions": "A level is the Fermi level at which two relaxed charges are equal in energy, whatever barrier lies between them. A vertical level keeps the atoms of its first charge, and has no attraction between electron and hole. Each method's edges are its own highest filled and lowest empty levels of the same cell with nothing added. They can be tail states, and they and the film's own traps can lie on the miscoordinated atoms that a fast quench leaves. U is the level at which a charge gains an electron less that at which it loses one. It is given only at sites where every carrier is on or beside the defect, and the spin on the Au changes in both steps with no bond between anions made or broken, so its mean needn't be the difference of the mean levels. A carrier counts as spread if under about half of it lies in a sphere of 15 atoms' volume. So small a cell can't hold a shallow, hydrogen-like state. A state with no unpaired electron is spin-restricted. Each method has its own state of each charge, which is the lowest that it found, except that one with a spread carrier has to be 0.7 eV lower to count, and one with a carrier trapped elsewhere 0.5 eV. Charges that weren't tried can be lower, as the film itself can trap further carriers. A bond is any contact within 0.45 Å of the covalent radii's sum that no third atom bridges at over 80°. Formation energies have the Fermi level at the method's own valence edge, and exchange atoms with fcc Au and α-Ga. They leave out what the glass itself gained, where undoing the defect shows a gain. If the Au held all the change, its formal valence would be the charge plus 3. An atom's spin or share is that in its Voronoi cell.", "charges_tried": ["+1", "0", "−1", "−2"], "site": "3 of 6", "place_angstrom": [2.36, 1.11, 4.75], "bonds_of_the_Ga_that_was_there_in_r2scan": "O at 1.77, O at 1.86, O at 1.87, O at 1.87 Å", "the_host_cells_atoms_by_number_of_bonds_in_r2scan": {"Ga": {"4": 22, "5": 18, "6": 2}, "O": {"2": 3, "3": 56, "4": 4}}, "structure_before_relaxing_made_from_the_r2scan_host": {"lattice_angstrom": [[10.806, -0.07, -0.035], [-0.07, 10.583, -0.112], [-0.035, -0.112, 10.745]], "positions_angstrom": {"Ga1": [9.25, 9.66, 7.67], "Ga2": [9.23, 6.94, 7.1], "Ga3": [9.33, 4.71, 9.43], "Ga4": [7.07, 9.95, 10.01], "Ga5": [5.19, 6.93, 9.35], "Ga6": [2.98, 9.05, 2.95], "Ga7": [3.52, 6.32, 3.69], "Ga8": [4.7, 2.98, 5.58], "Ga9": [5.3, 7.41, 1.64], "Ga10": [4.58, 8.32, 5.96], "Ga11": [6.98, 2.64, 0.25], "Ga12": [6.96, 1.22, 7.16], "Ga13": [1.47, 4.55, 2.58], "Ga14": [0.19, 9.32, 2.29], "Ga15": [6.44, 6.15, 4.71], "Ga16": [2.56, 6.43, 0.53], "Ga17": [10.35, 1.29, 6.19], "Ga18": [8.07, 5.56, 0.99], "Ga19": [10.37, 1.89, 3.12], "Ga20": [6.03, 4.12, 8.46], "Ga21": [1.74, 10.31, -0.12], "Ga22": [2.32, 7.9, 8.3], "Ga23": [1.24, 3.4, 8.19], "Ga24": [3.61, 5.46, 6.91], "Ga25": [7.68, 8.98, 5.11], "Ga26": [8.5, 3.92, 6.48], "Ga27": [1.06, 5.81, 5.72], "Ga28": [9.66, 6.29, 3.71], "Ga29": [7.96, 0.65, 2.39], "Ga30": [4.7, 3.48, 2.39], "Ga31": [4.65, 10.1, 8.8], "Ga32": [5.39, 0.29, 4.36], "Ga33": [8.11, 8.37, 2.28], "Ga34": [7.47, 3.68, 3.42], "Ga35": [1.15, 9.05, 5.66], "Ga36": [2.24, 0.47, 7.78], "Ga37": [9.81, 0.41, 0.25], "Ga38": [1.0, 3.13, 0.18], "Ga39": [4.85, 0.37, 1.41], "Ga40": [10.54, 7.56, 10.1], "Ga41": [3.93, 2.06, 10.05], "O42": [7.3, 3.02, 7.6], "O43": [4.03, 2.16, 1.29], "O44": [7.8, 7.31, 4.15], "O45": [8.97, 5.25, 7.72], "O46": [2.43, 10.4, 5.97], "O47": [5.88, 9.41, 5.22], "O48": [7.6, 4.71, 5.08], "O49": [1.52, 7.55, 6.65], "O50": [6.42, -0.01, 8.35], "O51": [4.71, 4.01, 7.12], "O52": [0.65, 1.14, 10.65], "O53": [0.64, 2.98, 2.08], "O54": [6.47, 5.82, 8.82], "O55": [2.88, 5.59, 5.24], "O56": [3.67, 0.01, 10.57], "O57": [6.49, 3.72, 1.75], "O58": [2.41, 3.07, 9.69], "O59": [0.94, 1.73, 7.51], "O60": [1.57, 7.26, 9.98], "O61": [0.52, 1.32, 4.57], "O62": [8.13, 8.39, 6.76], "O63": [10.63, 9.95, 6.46], "O64": [3.3, 4.61, 2.74], "O65": [6.13, 0.89, 2.8], "O66": [9.85, 7.72, 2.46], "O67": [3.65, 0.28, 3.68], "O68": [5.66, 8.67, 9.78], "O69": [8.1, 9.8, 3.56], "O70": [9.49, 6.14, 10.61], "O71": [8.54, 1.73, 0.84], "O72": [4.73, 9.13, 1.98], "O73": [5.32, 6.62, 6.1], "O74": [4.41, 6.54, 0.26], "O75": [7.93, 4.1, 10.45], "O76": [6.15, 0.88, 0.12], "O77": [3.61, 6.48, 8.43], "O78": [10.01, 7.96, 8.4], "O79": [10.68, 3.52, 9.43], "O80": [7.88, 9.71, 0.99], "O81": [1.64, 4.89, 7.27], "O82": [8.57, 0.55, 6.6], "O83": [5.33, 6.34, 3.2], "O84": [2.98, 2.71, 5.21], "O85": [10.66, 9.24, 0.26], "O86": [1.43, 5.0, 0.78], "O87": [1.9, 9.82, 1.63], "O88": [10.09, 0.29, 2.22], "O89": [3.86, 1.15, 8.33], "O90": [1.13, 9.03, 3.87], "O91": [0.55, 5.44, 3.86], "O92": [7.11, 7.12, 1.27], "O93": [5.56, 3.56, 4.05], "O94": [5.72, 1.45, 5.79], "O95": [3.53, 8.1, 4.49], "O96": [8.68, 5.05, 2.66], "O97": [2.68, 7.2, 2.23], "O98": [8.57, 2.17, 3.53], "O99": [9.99, 3.09, 6.06], "O100": [3.92, 8.87, 7.59], "O101": [8.78, 10.36, 9.31], "O102": [1.69, 9.66, 8.81], "O103": [5.48, 3.07, 9.85], "O104": [10.1, 6.5, 5.55], "Au105": [2.36, 1.11, 4.75]}}, "gap_in_hse06_ev": 3.79, "gap_in_r2scan_ev": 2.62, "levels": [{"charges": "+1/0", "above_valence_edge_in_hse06_ev": 1.02, "below_conduction_edge_in_hse06_ev": 2.77, "above_valence_edge_in_r2scan_ev": 0.32, "notes_on_hse06": ["Here the spin changes on the atoms beside the Au, and hardly on the Au itself."]}, {"charges": "0/−1", "above_valence_edge_in_hse06_ev": 2.41, "below_conduction_edge_in_hse06_ev": 1.38, "above_valence_edge_in_r2scan_ev": 1.66}, {"charges": "−1/−2", "above_valence_edge_in_hse06_ev": 2.46, "below_conduction_edge_in_hse06_ev": 1.33, "above_valence_edge_in_r2scan_ev": 1.74}], "vertical_levels": [{"from_charge": "+1", "to_charge": "0", "above_valence_edge_in_hse06_ev": 2.8, "below_conduction_edge_in_hse06_ev": 0.99}, {"from_charge": "0", "to_charge": "−1", "above_valence_edge_in_hse06_ev": 4.03, "below_conduction_edge_in_hse06_ev": -0.24, "notes_on_hse06": ["Here it lies within the conduction band."]}, {"from_charge": "−1", "to_charge": "0", "above_valence_edge_in_hse06_ev": 0.79, "below_conduction_edge_in_hse06_ev": 3.0}, {"from_charge": "−1", "to_charge": "−2", "above_valence_edge_in_hse06_ev": 4.03, "below_conduction_edge_in_hse06_ev": -0.24, "notes_on_hse06": ["Here it lies within the conduction band."]}, {"from_charge": "−2", "to_charge": "−1", "above_valence_edge_in_hse06_ev": 1.26, "below_conduction_edge_in_hse06_ev": 2.53}], "u_by_charge_in_hse06_ev": {"−1": 0.04}, "states_in_hse06": [{"charge": "+1", "unpaired_electrons": 1, "carriers": "on or beside the defect", "lowest_of_the_charges_tried_at_fermi_levels": "below 1.02 eV", "formation_energy_in_r2scan_ev": 5.11, "correction_included_in_hse06_ev": 0.32, "bonds_of_the_added_Au": "O at 1.93, O at 1.98, O at 1.98, O at 2.06 Å", "atoms_with_most_spin": [{"atom": "O46", "spin": 0.57, "from_the_added_atom_angstrom": 2.5, "bonds": "Ga at 1.87, Ga at 1.91 Å"}, {"atom": "O100", "spin": 0.35, "from_the_added_atom_angstrom": 4.6, "bonds": "Ga at 1.88, Ga at 1.94, Ga at 2.09 Å"}], "other_minima": [{"uncorrected_energy_over_this_in_hse06_ev": 0.23, "unpaired_electrons": 1, "carriers": "some trapped elsewhere in the film"}, {"uncorrected_energy_over_this_in_hse06_ev": 0.78, "unpaired_electrons": 1, "carriers": "some trapped elsewhere in the film"}], "unpaired_electrons_tried_in_either_method": [1, 3], "starts": {"HSE06": 3, "r²SCAN": 18}, "largest_force_ev_per_angstrom": 0.054, "relaxed_positions_of_atoms_that_moved_over_0.15_angstrom": {"Ga6": [3.17, 8.92, 2.78], "Ga15": [6.31, 5.88, 4.67], "Ga17": [10.47, 1.44, 6.28], "Ga25": [7.6, 8.76, 5.05], "Ga28": [9.56, 6.25, 3.82], "Ga30": [4.53, 3.34, 2.64], "Ga35": [1.29, 9.12, 5.72], "O44": [7.74, 7.12, 4.19], "O45": [8.88, 5.35, 7.81], "O46": [2.79, 10.22, 6.17], "O48": [7.77, 4.66, 5.07], "O51": [4.54, 3.9, 7.12], "O57": [6.38, 3.53, 1.93], "O59": [1.2, 1.84, 7.41], "O61": [0.51, 1.82, 4.64], "O62": [8.25, 8.48, 6.7], "O63": [10.83, 10.11, 6.54], "O66": [9.91, 7.78, 2.64], "O67": [3.82, 0.03, 3.62], "O72": [4.83, 9.05, 1.85], "O82": [8.73, 0.7, 6.68], "O84": [3.46, 2.49, 4.29], "O90": [1.12, 9.74, 4.0], "O93": [5.55, 3.99, 4.23], "O95": [3.31, 8.06, 4.47], "O99": [10.14, 3.24, 6.51], "Au105": [2.23, 0.94, 4.2]}}, {"charge": "0", "unpaired_electrons": 0, "carriers": "on or beside the defect", "lowest_of_the_charges_tried_at_fermi_levels": "above 1.02 eV and below 2.41 eV", "formation_energy_in_r2scan_ev": 5.43, "bonds_of_the_added_Au": "O at 1.92, O at 2.01, O at 2.04, O at 2.07 Å", "unpaired_electrons_tried_in_either_method": [0, 2], "starts": {"HSE06": 1, "r²SCAN": 11}, "largest_force_ev_per_angstrom": 0.03, "relaxed_positions_of_atoms_that_moved_over_0.15_angstrom": {"Ga5": [5.11, 7.07, 9.1], "Ga6": [3.14, 8.91, 2.75], "Ga7": [3.37, 6.28, 3.61], "Ga8": [4.89, 3.04, 5.51], "Ga9": [5.37, 7.39, 1.48], "Ga10": [4.21, 8.47, 6.0], "Ga13": [1.33, 4.64, 2.51], "Ga15": [6.05, 6.09, 4.68], "Ga17": [10.57, 1.29, 6.27], "Ga18": [8.17, 5.69, 0.97], "Ga23": [1.02, 3.36, 8.06], "Ga25": [7.48, 8.75, 5.12], "Ga26": [8.68, 3.9, 6.62], "Ga28": [9.4, 6.03, 4.02], "Ga30": [4.41, 3.24, 2.48], "Ga31": [4.78, 10.04, 9.0], "Ga35": [1.36, 9.1, 5.7], "Ga36": [2.45, 0.38, 7.8], "Ga41": [3.91, 2.24, 10.0], "O43": [3.91, 2.04, 1.15], "O44": [7.63, 7.03, 4.42], "O46": [2.93, 10.01, 6.2], "O47": [5.72, 9.32, 5.26], "O48": [8.47, 4.55, 4.97], "O49": [1.68, 7.54, 6.63], "O51": [4.54, 3.9, 7.08], "O54": [6.35, 5.88, 8.59], "O55": [2.8, 5.41, 5.12], "O56": [3.7, -0.39, 10.67], "O57": [6.25, 3.47, 2.01], "O59": [1.39, 1.73, 7.3], "O61": [0.51, 1.92, 4.65], "O63": [10.83, 10.02, 6.53], "O64": [3.2, 4.62, 2.58], "O66": [9.87, 7.82, 2.74], "O67": [3.79, 0.04, 3.59], "O68": [5.91, 8.64, 9.88], "O69": [7.87, 9.69, 3.61], "O73": [4.96, 6.68, 6.05], "O74": [4.42, 6.63, 0.12], "O77": [3.47, 6.28, 8.48], "O82": [8.73, 0.65, 6.65], "O83": [5.15, 6.5, 3.11], "O84": [3.69, 2.51, 4.17], "O89": [3.99, 1.06, 8.54], "O90": [1.06, 9.91, 4.06], "O93": [5.93, 4.22, 4.51], "O94": [5.86, 1.48, 5.7], "O95": [3.16, 8.07, 4.43], "O97": [2.53, 7.15, 2.15], "O99": [10.2, 3.01, 6.86], "O100": [4.17, 8.57, 7.95], "O104": [10.19, 6.67, 5.63], "Au105": [2.25, 1.03, 4.17]}}, {"charge": "−1", "unpaired_electrons": 1, "carriers": "on or beside the defect", "lowest_of_the_charges_tried_at_fermi_levels": "above 2.41 eV and below 2.46 eV", "formation_energy_in_r2scan_ev": 7.09, "correction_included_in_hse06_ev": -0.05, "bonds_of_the_added_Au": "O at 1.97, O at 2.01, O at 2.35 Å", "atoms_with_most_spin": [{"atom": "Au105", "spin": 0.55}, {"atom": "O90", "spin": 0.19, "from_the_added_atom_angstrom": 2.3, "bonds": "Ga at 1.80, Ga at 1.87, Au at 2.35 Å"}], "unpaired_electrons_tried_in_either_method": [1], "starts": {"HSE06": 1, "r²SCAN": 17}, "largest_force_ev_per_angstrom": 0.016, "relaxed_positions_of_atoms_that_moved_over_0.15_angstrom": {"Ga5": [5.12, 7.09, 9.12], "Ga6": [3.08, 8.92, 2.78], "Ga7": [3.4, 6.26, 3.61], "Ga8": [5.11, 3.16, 5.56], "Ga9": [5.34, 7.37, 1.47], "Ga10": [4.24, 8.52, 5.96], "Ga11": [6.92, 2.68, 0.39], "Ga12": [7.11, 1.27, 7.23], "Ga15": [6.09, 6.2, 4.67], "Ga17": [10.55, 1.3, 6.3], "Ga18": [8.17, 5.69, 0.93], "Ga23": [1.05, 3.36, 8.07], "Ga25": [7.42, 8.87, 5.13], "Ga26": [8.73, 3.94, 6.58], "Ga28": [9.5, 6.11, 3.93], "Ga30": [4.5, 3.23, 2.51], "Ga31": [4.79, 10.07, 8.98], "Ga32": [5.28, 0.49, 4.4], "Ga34": [7.63, 3.79, 3.47], "Ga36": [2.48, 0.37, 7.75], "O43": [3.95, 2.08, 1.18], "O44": [7.64, 7.14, 4.37], "O46": [2.87, 9.99, 6.13], "O47": [5.68, 9.48, 5.24], "O48": [8.67, 4.58, 4.92], "O49": [1.71, 7.52, 6.64], "O54": [6.4, 5.91, 8.67], "O55": [2.86, 5.4, 5.15], "O56": [3.7, -0.22, 10.63], "O57": [6.32, 3.51, 2.02], "O59": [1.39, 1.72, 7.3], "O61": [0.38, 1.87, 4.66], "O63": [10.82, 10.01, 6.53], "O66": [9.81, 7.7, 2.66], "O67": [3.73, 0.07, 3.47], "O68": [5.87, 8.66, 9.88], "O69": [7.98, 9.71, 3.62], "O73": [5.04, 6.75, 6.07], "O74": [4.4, 6.61, 0.11], "O77": [3.5, 6.31, 8.47], "O82": [8.75, 0.66, 6.71], "O83": [5.18, 6.43, 3.08], "O84": [4.16, 2.44, 4.18], "O87": [1.85, 9.64, 1.59], "O89": [4.02, 1.08, 8.45], "O90": [1.04, 9.49, 3.96], "O93": [6.16, 4.35, 4.6], "O94": [5.98, 1.55, 5.78], "O95": [3.29, 8.02, 4.41], "O97": [2.53, 7.11, 2.16], "O99": [10.21, 3.01, 6.92], "O100": [4.17, 8.62, 7.93], "O104": [10.24, 6.74, 5.59], "Au105": [2.12, 1.02, 4.11]}}, {"charge": "−2", "unpaired_electrons": 0, "carriers": "on or beside the defect", "lowest_of_the_charges_tried_at_fermi_levels": "above 2.46 eV", "formation_energy_in_r2scan_ev": 8.82, "correction_included_in_hse06_ev": 0.23, "bonds_of_the_added_Au": "O at 2.00, O at 2.02 Å", "unpaired_electrons_tried_in_either_method": [0, 2], "starts": {"HSE06": 1, "r²SCAN": 14}, "largest_force_ev_per_angstrom": 0.051, "relaxed_positions_of_atoms_that_moved_over_0.15_angstrom": {"Ga5": [5.11, 7.11, 9.12], "Ga7": [3.42, 6.27, 3.57], "Ga8": [5.27, 3.22, 5.59], "Ga9": [5.29, 7.41, 1.47], "Ga10": [4.27, 8.55, 5.96], "Ga11": [6.91, 2.66, 0.39], "Ga12": [7.13, 1.3, 7.27], "Ga15": [6.09, 6.26, 4.63], "Ga17": [10.54, 1.31, 6.29], "Ga18": [8.12, 5.71, 0.9], "Ga23": [1.05, 3.36, 8.06], "Ga25": [7.4, 8.94, 5.14], "Ga26": [8.75, 3.97, 6.55], "Ga28": [9.59, 6.11, 3.86], "Ga30": [4.55, 3.26, 2.51], "Ga31": [4.8, 10.1, 8.95], "Ga32": [5.21, 0.61, 4.41], "Ga34": [7.67, 3.82, 3.45], "Ga36": [2.49, 0.37, 7.69], "O42": [7.34, 3.18, 7.55], "O44": [7.59, 7.25, 4.29], "O46": [2.86, 9.96, 6.09], "O47": [5.68, 9.58, 5.27], "O48": [8.78, 4.58, 4.87], "O49": [1.71, 7.54, 6.61], "O53": [0.46, 3.07, 1.97], "O55": [2.9, 5.45, 5.14], "O57": [6.36, 3.54, 2.01], "O59": [1.34, 1.68, 7.34], "O61": [0.3, 1.98, 4.68], "O63": [10.78, 9.99, 6.43], "O66": [9.76, 7.64, 2.6], "O67": [3.66, 0.15, 3.45], "O68": [5.83, 8.69, 9.88], "O72": [4.68, 9.06, 1.86], "O73": [5.1, 6.78, 6.1], "O74": [4.38, 6.63, 0.09], "O77": [3.5, 6.33, 8.45], "O82": [8.77, 0.67, 6.75], "O83": [5.19, 6.36, 3.02], "O84": [4.41, 2.49, 4.19], "O85": [10.5, 9.15, 0.34], "O87": [1.83, 9.65, 1.53], "O89": [4.04, 1.09, 8.37], "O93": [6.29, 4.43, 4.65], "O94": [6.05, 1.58, 5.82], "O95": [3.5, 8.01, 4.37], "O96": [8.68, 5.09, 2.5], "O97": [2.54, 7.11, 2.14], "O99": [10.19, 3.02, 6.96], "O100": [4.17, 8.64, 7.92], "O104": [10.25, 6.73, 5.55], "Au105": [2.04, 1.18, 4.08]}}]}